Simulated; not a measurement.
{"formula": "Fe2PtAl", "space_group": "F-43m", "property": "magnetic ground state among collinear orders", "method": {"name": "r²SCAN", "program": "dft", "known_error": "On metals of V to Ni other than oxides and halides in our tests, it told rightly whether a magnet has a net moment or is an antiferromagnet in 82 of 96, made strong magnets' net moments 14% too large on average, and gave moments to 13 of 22 that have no magnetic order. Its competing phases and elements may have used any of our builds. Put on one zero, their energies agreed within 0.13 meV per atom in nine of ten, but about one magnetic run in fifty ended in another state."}, "notes": ["The moments are spins alone, and a site's is that within a sphere whose radius is about 0.4 of its atom's shortest bond.", "A label such as Fe1 counts that element's sites, in the structure's order.", "The values with spin–orbit coupling rest on a further run, with no atom moved and the spins started along c. All the others leave it out.", "Moments that are too large can reverse the polarisation's sign, as they do in iron.", "r²SCAN puts the magnetic metals Cr, Fe and Co too low in energy beside many of their compounds, so one that has been made can seem unstable, most of all where that element is among its competing phases.", "In our tests r²SCAN made most magnetic metals' net moments too large, a few by over half. A weak moment can be several times too large, and even a large one may not be real."], "caution": "Some of these results are doubtful; see the notes after them.", "structure": {"cell": {"a": 5.937}, "sites": [["Fe", "4a", 0, 0, 0], ["Fe", "4c", 0.25, 0.25, 0.25], ["Pt", "4b", 0.5, 0.5, 0.5], ["Al", "4d", 0.75, 0.75, 0.75]], "relaxed_in": "r²SCAN", "starting_structure": "a calculated one from the Open Quantum Materials Database"}, "values": {"magnetic_order": "ferromagnetic", "kind_of_order_is_decided_in_this_method": true, "net_moment_μB_per_formula_unit": 5.33, "magnetisation_T": 1.19, "site_moments_μB": {"Fe1": 2.37, "Fe2": 3.03, "Pt": 0.26, "Al": -0.07}, "spin_polarisation_at_fermi_level_percent": -27, "with_spin_orbit": {"sizes_of_spin_moments_μB": {"Fe": {"from": 2.39, "to": 3.03}, "Pt": 0.26}, "net_spin_moment_μB_per_formula_unit": 5.36}, "without_it_on_the_same_k_points": {"sizes_of_spin_moments_μB": {"Fe": {"from": 2.39, "to": 3.03}, "Pt": 0.26}, "net_spin_moment_μB_per_formula_unit": 5.36}, "list_of_orders": [{"order": "parallel spins", "energy_meV_per_magnetic_atom": 0}, {"order": "spins opposed in 1/4 of the Fe1–Fe2 pairs at 2.57 Å, none of the Fe2–Fe2 pairs at 4.20 Å and 1/4 of the Fe1–Fe2 pairs at 4.93 Å", "energy_meV_per_magnetic_atom": 84}, {"order": "spins opposed in 1/4 of the Fe1–Fe2 pairs at 2.57 Å, half of the Fe2–Fe2 pairs at 4.20 Å and 7/12 of the Fe1–Fe2 pairs at 4.93 Å", "energy_meV_per_magnetic_atom": 152}, {"order": "spins opposed in all of the Fe1–Fe2 pairs at 2.57 Å, none of the Fe2–Fe2 pairs at 4.20 Å and all of the Fe1–Fe2 pairs at 4.93 Å", "energy_meV_per_magnetic_atom": 441}]}, "ground_state": {"method": "r²SCAN", "program": "dft", "energy_above_hull_meV_per_atom": 75}, "notes_on_the_results": {"notes": ["By their coarse meshes of k-points, the list's energies can be several meV off.", "The polarisation is averaged over about 0.1 eV, and is negative since it favours the minority spin.", "This is the lowest state found from ten collinear starts. The list's distances and energies, per Fe, are from rougher runs with fewer k-points, on the structure relaxed from parallel spins. With the two compared states relaxed and with the full k-points, the best other state of short period (spins opposed in 1/4 of the Fe1–Fe2 pairs at 2.57 Å, half of Fe2–Fe2 at 4.20 Å and 3/4 of Fe1–Fe2 at 4.93 Å) lies 170 meV per Fe higher. An order that turns over less often, as with two layers up and two down, or unevenly, as with one spin in four, lies closer to parallel spins, at +81 meV per Fe with the full k-points, but isn't counted as the best other state. At least one more order whose period is longer than the shortest in its direction lies closer too, and isn't counted either. The list leaves out further states, from +175 up."]}}